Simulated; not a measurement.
{"formula": "RaCo2F6", "space_group": "P-31m", "property": "band gap", "method": {"name": "HSE06, without phonons or spin–orbit coupling, but for the values that name the coupling", "program": "dft", "known_error": "In our tests on 44 magnetic insulators of 3d metals, HSE06 missed the measured gap, mostly an edge of absorption, by 0.7 eV on average, and was usually too wide."}, "notes": ["The least direct gap is taken within one spin.", "HSE06's band edges were sought on its k-mesh, at points where the ground state's bands lie at or near their edges, and where its own levels pointed to a narrower gap. So a place that symmetry doesn't fix is usually taken from those bands, and is only rough.", "Excitations within a partly filled d shell can absorb light far below this gap.", "That is with the moments along c, and is only an estimate, since a magnet's band edges may be other states in the two methods.", "Coordinates of k are in the reciprocal axes of the conventional cell.", "The remaining notes are on the crystal's structure and ground state.", "Nearly all the compounds of Ra from which the hull is built are copies of like elements' compounds, so a missing competing phase is likelier than usual.", "r²SCAN+U can choose the wrong magnetic order, or give one to a crystal that really has none."], "caution": "The crystal's structure or ground state is in some doubt; see the notes after the results.", "values": {"band_gap_eV": 4.85, "gap_type": "between opposite spins", "valence_top_at": "near k = (0.34, 0.33, 0.44)", "conduction_bottom_at": "Γ", "least_direct_gap_eV": 4.99, "least_direct_gap_at": "Γ", "band_gap_with_spin_orbit_eV": 4.84, "sizes_of_the_largest_moments_within_atomic_spheres_μB": {"Co": 2.66}}, "structure": {"cell": {"a": 5.453, "c": 5.727}, "sites": [["Ra", "1a", 0, 0, 0], ["Co", "2d", "1/3", "2/3", 0.5], ["F", "6k", 0.3725, 0, 0.3053]], "relaxed_in": "r²SCAN+U (U = 2.3 eV on Co)", "starting_structure": "a guess, made by putting other elements into another crystal's structure, with its cell estimated from like compounds, by learned potentials and a fit to DFT's volumes"}, "ground_state": {"method": "r²SCAN+U", "program": "dft", "energy_above_hull_meV_per_atom": 37, "band_gap_eV": 3.89, "band_gap_with_spin_orbit_eV": 3.88, "magnetic_order": "ferromagnetic", "kind_of_order_is_decided_in_this_method": false}, "notes_on_the_results": {"notes": ["The valence top is in the minority spin, and the conduction bottom in the other.", "The gap with spin–orbit coupling is HSE06's, less the 0.01 eV that the coupling takes from the gap in r²SCAN+U on this structure.", "The remaining notes are on the crystal's structure and ground state.", "The magnetic order is undecided, since the lowest states are too close to rank with confidence.", "The gap depends on the order: in r²SCAN+U and on the same k-points, another state, with opposed spins and no net moment, has a gap that is 0.06 eV wider."]}, "run_times": {"this_property": ["HSE06 single point with band energies (9 atoms, 4×4×4 k-mesh, bands at 2 k-points, spin-polarised): 56 s on 16 vCPUs (Intel Xeon)."]}}